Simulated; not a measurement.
{"formula": "Sr2Pt4GeAs3", "space_group": "P-4m2", "property": "plasma frequency and Fermi velocity", "method": {"name": "r²SCAN", "program": "The DFT code and BoltzTraP2 26.3.1", "known_error": "In our tests on 28 metals, its plasma frequencies missed the measured ones by 13% in the median and were mostly too high, most of all in the magnets Fe and FeSn, at 1.7 and 2.6 times the measured."}, "notes": ["BoltzTraP2 interpolated the bands from 270 irreducible k-points. The sums over the Fermi surface are at 300 K, without spin–orbit coupling. The plasma frequency is Drude's, unscreened. All electrons are taken to have one mean free path λ, which isn't calculated. Correlations that make electrons heavier are left out."], "structure": {"cell": {"a": 4.465, "c": 9.982}, "sites": [["Sr", "2g", 0, 0.5, 0.2507], ["Pt", "1a", 0, 0, 0], ["Pt", "1b", 0.5, 0.5, 0], ["Pt", "2g", 0, 0.5, 0.6195], ["Ge", "1c", 0.5, 0.5, 0.5], ["As", "1d", 0, 0, 0.5], ["As", "2g", 0, 0.5, 0.8718]], "relaxed_in": "r²SCAN", "starting_structure": "a calculated one from the Alexandria database"}, "values": {"plasma_frequency_eV": 4.25, "rms_fermi_velocity_1e5_m_per_s": 5.01, "resistivity_times_mean_free_path_1e-16_ohm_m2": 15.1, "lowest_plasma_frequency_eV": 2.89, "highest_plasma_frequency_eV": 4.79, "resistivity_times_mean_free_path_along_best_axis_1e-16_ohm_m2": 12.0, "resistivity_times_mean_free_path_along_worst_axis_1e-16_ohm_m2": 31.3}, "ground_state": {"method": "r²SCAN", "program": "dft", "energy_above_hull_meV_per_atom": 82, "magnetic_order": "none"}, "notes_on_the_results": {"notes": ["The plasma frequency is 4.79 eV in the ab plane and 2.89 along c, with a root mean square of 4.25. On their own k-mesh, these sums have 0.55 states per eV and atom at the Fermi level.", "The resistivity times λ is 12.0 × 10⁻¹⁶ Ω m² in the ab plane and 31.3 along c, with a harmonic mean of 15.1."]}, "run_times": {"this_property": ["r²SCAN single point with band energies (10 atoms, 256 k-points, bands at 50 k-points): 27 s on 4 vCPUs (AMD EPYC).", "r²SCAN single point with band energies, 4 runs (10 atoms, 256 k-points): from 23 s (bands at 115 k-points) to 34 s (bands at 320 k-points) on 16 vCPUs (AMD EPYC), summing to 2.0 min.", "BoltzTraP2, band interpolation and Boltzmann transport, 3 runs (10 atoms): from 5 s (5 bands, 50 irreducible k-points) to 6 s (6 bands, 270 irreducible k-points) on 4 vCPUs (Intel Xeon), summing to 16 s.", "Together these used 35 vCPU-minutes."]}}